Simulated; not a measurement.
{"formula": "C24H16O4", "space_group": "C2", "property": "electric field gradients and quadrupole couplings", "method": {"name": "r²SCAN+rVV10", "program": "dft", "known_error": "In our tests on 74 crystals, 83 quadrupole couplings of various elements lay typically 10% from the measured ones, and within 25% four times in five, though small ones can be far off."}, "notes": ["The gradients are for atoms at rest. Vzz is the tensor's principal value of largest size. A coupling is the size of eQVzz/h, for the isotope's tabulated quadrupole moment Q (Stone, IAEA, INDC(NDS)-0833, 2021). A site's number counts its element's sites in the structure's order.", "Our tests had no ²H. Where water or a CH₃, NH₃ or NH₄ group turns, a measured coupling is an average, and can be far smaller.", "The remaining notes are on the crystal's structure and ground state.", "In a crystal of molecules, the gap in r²SCAN+rVV10 was typically 35 to 45% narrower than by G₀W₀ in our tests."], "values": {"sites": {"C1": {"Vzz_1e21_V_per_m2": 3.57, "asymmetry": 0.15}, "C2": {"Vzz_1e21_V_per_m2": 4.43, "asymmetry": 0.12}, "C3": {"Vzz_1e21_V_per_m2": 3.22, "asymmetry": 0.09}, "C4": {"Vzz_1e21_V_per_m2": 5.36, "asymmetry": 0.1}, "C5": {"Vzz_1e21_V_per_m2": 0.8, "asymmetry": 0.56}, "C6": {"Vzz_1e21_V_per_m2": 1.14, "asymmetry": 0.55}, "C7": {"Vzz_1e21_V_per_m2": 3.14, "asymmetry": 0.04}, "C8": {"Vzz_1e21_V_per_m2": 3.08, "asymmetry": 0.26}, "C9": {"Vzz_1e21_V_per_m2": -1.33, "asymmetry": 0.47}, "C10": {"Vzz_1e21_V_per_m2": 3.11, "asymmetry": 0.25}, "C11": {"Vzz_1e21_V_per_m2": 4.54, "asymmetry": 0.12}, "C12": {"Vzz_1e21_V_per_m2": 3.13, "asymmetry": 0.1}, "H1": {"Vzz_1e21_V_per_m2": 2.92, "asymmetry": 0.05, "isotope": "2H", "quadrupole_coupling_size_MHz": 0.202, "highest_NQR_line_MHz": 0.154}, "H2": {"Vzz_1e21_V_per_m2": 2.91, "asymmetry": 0.05, "isotope": "2H", "quadrupole_coupling_size_MHz": 0.201, "highest_NQR_line_MHz": 0.153}, "H3": {"Vzz_1e21_V_per_m2": 2.78, "asymmetry": 0.03, "isotope": "2H", "quadrupole_coupling_size_MHz": 0.192, "highest_NQR_line_MHz": 0.145}, "H4": {"Vzz_1e21_V_per_m2": 2.7, "asymmetry": 0.04, "isotope": "2H", "quadrupole_coupling_size_MHz": 0.186, "highest_NQR_line_MHz": 0.142}, "H5": {"Vzz_1e21_V_per_m2": 2.61, "asymmetry": 0.0, "isotope": "2H", "quadrupole_coupling_size_MHz": 0.181, "highest_NQR_line_MHz": 0.136}, "H6": {"Vzz_1e21_V_per_m2": 2.76, "asymmetry": 0.03, "isotope": "2H", "quadrupole_coupling_size_MHz": 0.191, "highest_NQR_line_MHz": 0.144}, "H7": {"Vzz_1e21_V_per_m2": 2.68, "asymmetry": 0.01, "isotope": "2H", "quadrupole_coupling_size_MHz": 0.185, "highest_NQR_line_MHz": 0.139}, "H8": {"Vzz_1e21_V_per_m2": 2.85, "asymmetry": 0.07, "isotope": "2H", "quadrupole_coupling_size_MHz": 0.197, "highest_NQR_line_MHz": 0.151}, "O1": {"Vzz_1e21_V_per_m2": -17.3, "asymmetry": 0.19, "Vzz_axis": "at 89° to its shortest bond (to C)", "isotope": "17O", "quadrupole_coupling_size_MHz": 10.7, "highest_NQR_line_MHz": 3.19}, "O2": {"Vzz_1e21_V_per_m2": -17.4, "asymmetry": 0.2, "Vzz_axis": "at 89° to its shortest bond (to C)", "isotope": "17O", "quadrupole_coupling_size_MHz": 10.8, "highest_NQR_line_MHz": 3.21}}}, "structure": {"cell": {"a": 7.924, "b": 6.727, "c": 15.09, "beta": 100.54}, "sites": [["C", "4c", 0.031, 0, 0.2967], ["C", "4c", 0.0354, 0.5285, 0.7567], ["C", "4c", 0.0579, 0.9187, 0.383], ["C", "4c", 0.0671, 0.6649, 0.9151], ["C", "4c", 0.1204, 0.6504, 0.0836], ["C", "4c", 0.1347, 0.6085, 0.8422], ["C", "4c", 0.1343, 0.4014, 0.612], ["C", "4c", 0.1614, 0.4828, 0.6977], ["C", "4c", 0.1712, 0.7445, 0.9999], ["C", "4c", 0.1738, 0.0305, 0.2575], ["C", "4c", 0.1816, 0.1085, 0.1664], ["C", "4c", 0.2229, 0.8688, 0.4279], ["H", "4c", 0.0058, 0.3627, 0.5784], ["H", "4c", 0.0517, 0.8924, 0.5849], ["H", "4c", 0.0973, 0.036, 0.7382], ["H", "4c", 0.1562, 0.493, 0.0886], ["H", "4c", 0.1408, 0.904, 0.0005], ["H", "4c", 0.1953, 0.7158, 0.1446], ["H", "4c", 0.1917, 0.23, -0.002], ["H", "4c", 0.2391, 0.8018, 0.4944], ["O", "4c", 0.0556, 0.1556, 0.1107], ["O", "4c", 0.1193, 0.5012, 0.2637]], "relaxed_in": "r²SCAN+rVV10", "starting_structure": "a measured one from the Crystallography Open Database"}, "ground_state": {"method": "r²SCAN+rVV10", "program": "dft", "energy_above_hull_meV_per_atom": 221, "magnetic_order": "none"}, "notes_on_the_results": {"notes": ["By Löwdin's projections, O1's p orbital along the axis of Vzz holds 1.85 electrons, and the two across it 1.45 each on average; O2's p orbital along the axis of Vzz holds 1.85 electrons, and the two across it 1.44 each on average. These counts move charge from anions to cations, so they compare only between sites with like neighbours, and to about 0.03 electron. In our tests such counts followed large changes of a gradient, but not always those of about 10%.", "The remaining notes are on the crystal's structure and ground state.", "Its volume ends 7% smaller than in the measured structure from which it began. The calculation leaves out thermal and zero-point expansion."]}, "run_times": {"this_property": ["r²SCAN+rVV10 single point with electric field gradients (44 atoms, 98 k-points): 18 s on 16 vCPUs (Intel Xeon).", "r²SCAN+rVV10 single point (44 atoms, 98 k-points): 38 s on 16 vCPUs (Intel Xeon).", "Together these used 15 vCPU-minutes."]}}